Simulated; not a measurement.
{"formula": "CaCd2O3", "space_group": "P-3m1", "property": "relaxed structure and formation energy", "method": {"name": "r²SCAN", "program": "dft", "known_error": "On oxides and halides in our tests, it missed measured formation enthalpies by 0.07 eV per atom and volumes by 1% on average. Its competing phases and elements may have used any of our builds. Put on one zero, their energies agreed within 0.13 meV per atom in nine of ten, but about one magnetic run in fifty ended in another state."}, "notes": ["A learned potential took the relaxation's first steps, and DFT finished it. No distortion of lower symmetry was looked for, except any that an order of spins or orbitals brings, so the crystal may be unstable against one.", "The hull is built from a list of measured and predicted phases of these elements, in the same method. Most of those were relaxed by a learned potential and then loosely by DFT, which in a few left the potential's cell as it was.", "A label such as O1 counts that element's sites, in the structure's order.", "The formation energy is relative to fcc Ca, hcp Cd and O₂ molecules.", "The gap of an oxide of Zn, Cd, In or tetravalent Sn in r²SCAN is often half the real one."], "structure": {"cell": {"a": 3.365, "c": 8.087}, "sites": [["Ca", "1a", 0, 0, 0], ["Cd", "2d", "1/3", "2/3", 0.334], ["O", "1b", 0, 0, 0.5], ["O", "2d", "1/3", "2/3", 0.8348]], "relaxed_in": "r²SCAN", "before_relaxation": {"source": "a calculated one from the Open Quantum Materials Database", "space_group": "P-3m1", "cell": {"a": 3.37, "c": 8.105}, "sites": [["Ca", "1a", 0, 0, 0], ["Cd", "2d", "1/3", "2/3", 0.3323], ["O", "1b", 0, 0, 0.5], ["O", "2d", "1/3", "2/3", 0.8378]]}}, "values": {"formation_energy_eV_per_atom": -1.92, "energy_above_hull_meV_per_atom": 5, "cohesive_energy_eV_per_atom": 4.04, "band_gap_eV": 1.49, "gap_is_direct": true, "least_direct_gap_eV": 1.49, "density_g_per_cm3": 6.55, "volume_Å3_per_atom": 13.22, "magnetic_order": "none", "dimensions_of_bonding": 3, "is_polar": false, "nearest_neighbours_Å": {"Ca–O": 2.36, "Cd–O": 2.36}, "neighbours": {"Ca": "6 O at 2.36 Å [CaO₆ octahedron]", "Cd": "6 O (3 at 2.36 and 3 at 2.37 Å) [CdO₆ octahedron]", "O1": "6 Cd at 2.36 Å", "O2": "3 Ca at 2.36 Å and 3 Cd at 2.37 Å"}, "shortest_distances_of_other_pairs_Å": {"Cd–Cd": 3.31, "Ca–Cd": 3.33, "Ca–Ca": 3.37}, "lowest_mixture_of_other_formulas": [{"formula": "Ca2Cd3O5", "space_group": "C2/m", "share_of_atoms": 0.714, "formation_energy_eV_per_atom": -2.057, "structure_is_from": "OQMD"}, {"formula": "CaCd5O6", "space_group": "C2/m", "share_of_atoms": 0.286, "formation_energy_eV_per_atom": -1.593, "structure_is_from": "OQMD"}], "energy_above_that_mixture_meV_per_atom": 4}, "notes_on_the_results": {"notes": ["Through its 6 O, Ca shares edges with 6 Ca and 6 Cd, and corners with 6 Cd. Through its 6 O, Cd shares edges with 3 Ca and 9 Cd, and corners with 3 Ca and 3 Cd (Cd–O–Cd 180°).", "The crystal lies 5 meV per atom above another structure of this formula, one from Alexandria in space group Immm. That structure has a formation energy of −1.926 eV per atom and 13.2 Å³ per atom, and is listed with 6 atoms in its primitive cell. On its own mesh of k-points, that structure's gap is 1.3 eV in r²SCAN.", "No moments survive from a start with parallel spins.", "The band gap is direct, at Γ."]}, "run_times": {"relaxation_and_ground_state": ["The learned potential PET-MAD, first guess at the structure, which DFT may not use (6 atoms): 10 s on 4 vCPUs (Intel Xeon).", "r²SCAN single point, 2 runs (6 atoms): 6 s (605 k-points) and 7 s (144 k-points, spin-polarised) on 4 vCPUs (Intel Xeon).", "r²SCAN relaxation (6 atoms, 144 k-points, 4 steps): 5 s on 4 vCPUs (Intel Xeon).", "r²SCAN single point with band energies, 2 runs (6 atoms, 144 k-points): 7 s (bands at 27 k-points) and 10 s (bands at 102 k-points) on 4 vCPUs (Intel Xeon).", "Together these used 3.0 vCPU-minutes."]}}